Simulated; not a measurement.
{"formula": "TbB4", "space_group": "P4/mbm", "property": "the elastic constants, and the bulk, shear and Young's moduli", "method": {"name": "small strains, starting from the crystal as relaxed in BEEF-vdW", "program": "VASP 6.6.1", "run_in": "BEEF-vdW", "as_run": ["VASP strained the relaxed crystal, in BEEF-vdW."], "in_general": "The cell is strained slightly along each independent direction, its atoms are relaxed, and the elastic constants are read from the stresses, in the ground state's own method and magnetic order. The moduli are Hill's means for a dense polycrystal at 0 K. They say how a perfect crystal gives at first, and nothing of when it yields or breaks. Our DFT code, VASP or ABINIT gives the forces and stresses, and our own scripts fit the constants to them. Outside our DFT code they also relax the atoms, and they correct VASP's stress for its cutoff.", "caveats": ["Our PAW files hold the 4f electrons of Tb in the core, as those of a trivalent ion, so its 4f moments and levels are left out unless a method treats that shell by name."]}, "notes": ["VASP strained the relaxed crystal, in BEEF-vdW."], "structure": {"cell": {"a": 7.113, "c": 4.031}, "sites": [["Tb", "4g", 0.1821, 0.6821, 0], ["B", "4e", 0, 0, 0.203], ["B", "4h", 0.4129, 0.9129, 0.5], ["B", "8j", 0.0388, 0.1762, 0.5]], "relaxed_in": "BEEF-vdW", "starting_structure": "a measured one from the Crystallography Open Database"}, "values": {"bulk_modulus_in_GPa": 182, "shear_modulus_in_GPa": 146, "Young's_modulus_in_GPa": 346}, "notes_on_the_results": {"notes": ["Elastic constants in GPa (atoms relaxed under strains of about 2%, x along a and y in the plane of a and b): C₁₁ = 447, C₁₂ = 79.8, C₁₃ = 37.8, C₃₃ = 433, C₄₄ = 114, C₆₆ = 133.", "A polycrystal, by Hill's mean: bulk modulus 182 GPa, shear modulus 146 GPa, Young's modulus 346 GPa, Poisson's ratio 0.18."]}, "run_times": {"this_calculation": ["The learned potential PET-OMat, finite-difference Hessian to precondition DFT's relaxation, 4 runs (20 atoms): 12 to 13 s each on 4 vCPUs (AMD EPYC), summing to 50 s.", "VASP, BEEF-vdW relaxation in a fixed cell for the elastic constants, 4 runs (20 atoms, 896 k-points, 3 steps): 5.3 to 11 min each on 32 vCPUs, summing to 29 min.", "Together these used 16 vCPU-hours."]}}